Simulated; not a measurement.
{"formula": "Rb2NaAl3F12", "space_group": "R-3m", "property": "effective masses", "method": {"name": "r²SCAN without spin–orbit coupling or phonons, as the bare bands' conductivity masses, averaged over each edge's carriers at 300 K", "program": "The DFT code and BoltzTraP2 26.3.1", "known_error": "We have no test on bands as narrow as its holes', whose masses depend strongly on the functional, and whose real carriers often hop as small polarons, while in our tests the electrons' masses of 12 semiconductors were 8% off HSE06's."}, "notes": ["A carrier's mass is the harmonic mean over directions.", "The distance to the next band is the least at one k-point, among the states within 0.1 eV of the edge.", "Coordinates of k are in the reciprocal axes of the conventional cell.", "The remaining notes are on the crystal's structure and ground state.", "The gap of a halide in r²SCAN is typically 25 to 35% too narrow, by our tests."], "caution": "The crystal's structure or ground state is in some doubt; see the notes after the results.", "structure": {"cell": {"a": 7.002, "c": 17.628}, "sites": [["Rb", "6c", 0, 0, 0.3768], ["Na", "3a", 0, 0, 0], ["Al", "9d", 0.5, 0, 0.5], ["F", "18h", 0.1258, 0.8742, 0.1691], ["F", "18h", 0.1619, 0.8381, 0.9331]], "relaxed_in": "r²SCAN", "starting_structure": "a calculated one from the Alexandria database"}, "values": {"electron_mass_mₑ": 0.54, "electron_masses_by_direction_mₑ": {"in the ab plane": 0.54, "along c": 0.56}, "electron_density_of_states_mass_mₑ": 0.54, "effective_density_of_conduction_states_at_300_K_per_cm3": 1e+19, "conduction_bottom_at": "Γ", "distance_to_the_next_conduction_band_eV": 2.68, "hole_mass_mₑ": 11, "hole_masses_by_direction_mₑ": {"in the ab plane": 15, "along c": 6.8}, "hole_density_of_states_mass_mₑ": 20, "effective_density_of_valence_states_at_300_K_per_cm3": 2.3e+21, "valence_top_at": "zone-boundary point k = (0, 0.5, 1)", "distance_to_the_next_valence_band_eV": 0.0}, "ground_state": {"method": "r²SCAN", "program": "dft", "energy_above_hull_meV_per_atom": 7, "magnetic_order": "none"}, "notes_on_the_results": {"notes": ["The remaining notes are on the crystal's structure and ground state.", "The crystal lies 7 meV per atom above another structure of this formula, one from the Materials Project in space group P2_1/m."]}, "run_times": {"this_property": ["r²SCAN single point with band energies (18 atoms, 50 k-points, bands at 32 k-points): 16 s on 4 vCPUs (Intel Xeon).", "r²SCAN single point with band energies, 4 runs (18 atoms, 50 k-points): from 9 s (bands at 64 k-points) to 18 s (bands at 320 k-points) on 16 vCPUs (Intel Xeon), summing to 58 s.", "BoltzTraP2, band interpolation and Boltzmann transport (18 atoms, 9 bands, 251 irreducible k-points): 6 s on 4 vCPUs (AMD EPYC).", "Together these used 17 vCPU-minutes."]}}